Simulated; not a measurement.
{"formula": "Fe7Sb10O18Cl8", "space_group": "P-1", "property": "band gap and magnetic moments under pressure", "method": {"name": "r²SCAN+U+rVV10 (U = 2.5 eV on Fe), from cells of slightly less and more volume with the shape and atoms relaxed, at 0 K", "program": "dft", "known_error": "In our tests of r²SCAN on nine mostly stiff crystals without moments, the gap's dE/d ln V was on average 1.0 eV from the measured one and its dE/dP 7 meV per GPa, though a soft crystal's error per GPa can be many times that, and those tests say nothing of a magnet's slopes."}, "notes": ["Its molecules, chains or layers are only weakly bound to one another, so the modulus, and any slope per GPa, is rough.", "The slopes leave out spin–orbit coupling, which can change them.", "The remaining notes are on the crystal's structure and ground state.", "In our tests on oxides, the gap in r²SCAN with a U missed measured ones by 0.5 eV on average, and was about as often too wide as too narrow.", "r²SCAN+U+rVV10 can choose the wrong magnetic order, or give one to a crystal that really has none."], "caution": "The crystal's structure or ground state is in some doubt; see the notes after the results.", "values": {"gap_slope_with_pressure_meV_per_GPa": -51.5, "gap_slope_with_log_volume_eV": 1.58, "least_direct_gap_slope_with_log_volume_eV": 1.53, "log_moment_slope_with_log_volume": 0.02, "hydrostatic_bulk_modulus_GPa": 30.7}, "structure": {"cell": {"a": 9.662, "b": 9.853, "c": 9.884, "alpha": 72.37, "beta": 63.73, "gamma": 65.47}, "sites": [["Fe", "1a", 0, 0, 0], ["Fe", "2i", 0.0179, 0.863, 0.6426], ["Fe", "2i", 0.3384, 0.5871, 0.4691], ["Fe", "2i", 0.3538, 0.7064, 0.7326], ["Sb", "2i", 0.0194, 0.7627, 0.3276], ["Sb", "2i", 0.2974, 0.3442, 0.7962], ["Sb", "2i", 0.3254, 0.481, 0.0921], ["Sb", "2i", 0.3317, 0.9756, 0.4237], ["Sb", "2i", 0.3415, 0.8722, 0.1268], ["O", "2i", 0.0659, 0.0787, 0.5465], ["O", "2i", 0.104, 0.9039, 0.1449], ["O", "2i", 0.2242, 0.0274, 0.2694], ["O", "2i", 0.262, 0.705, 0.2945], ["O", "2i", 0.2658, 0.7972, 0.5564], ["O", "2i", 0.3585, 0.3473, 0.9634], ["O", "2i", 0.4003, 0.4957, 0.6584], ["O", "2i", 0.4398, 0.6146, 0.9128], ["O", "2i", 0.4911, 0.8226, 0.2574], ["Cl", "2i", 0.0294, 0.6093, 0.6354], ["Cl", "2i", 0.0702, 0.7244, 0.9244], ["Cl", "2i", 0.2747, 0.9841, 0.777], ["Cl", "2i", 0.359, 0.3237, 0.4417]], "relaxed_in": "r²SCAN+U+rVV10 (U = 2.5 eV on Fe)", "starting_structure": "a measured one from the Crystallography Open Database"}, "ground_state": {"method": "r²SCAN+U+rVV10", "program": "dft", "energy_above_hull_meV_per_atom": 0, "band_gap_eV": 1.96, "band_gap_with_spin_orbit_eV": 1.94, "magnetic_order": "ferrimagnetic", "kind_of_order_is_decided_in_this_method": false}, "notes_on_the_results": {"notes": ["With 2% less and more volume (steps of 0.02 in ln V), and the shape and atoms relaxed, in the same magnetic order, the pressure changes by +0.68 and −0.55 GPa, which is a bulk modulus of 30.7 GPa. Each 1% of volume changes a by 0.32%, b by 0.46% and c by 0.23%, and the angles too.", "The r²SCAN+U+rVV10 gap changes by −32 meV when squeezed and by +31 meV when stretched, so dE/d ln V is 1.58 eV and dE/dP is −51.5 meV per GPa.", "The least direct gap changes by −31 meV when squeezed and by +31 meV when stretched, so its dE/d ln V is 1.53 eV and its dE/dP is −49.9 meV per GPa.", "The integral of the spin density's size, which is 0.64 μB per atom, changes by −0.04% when squeezed and by +0.04% when stretched, so d ln m/d ln V is 0.02. The net moment doesn't change.", "The remaining notes are on the crystal's structure and ground state.", "The magnetic order is undecided, since the lowest states are too close to rank with confidence.", "The gap depends on the order: in r²SCAN+U+rVV10 and on the same k-points, another state, with opposed spins and no net moment, has a gap that is 0.09 eV wider."]}, "run_times": {"this_property": ["r²SCAN+U+rVV10 relaxation in a fixed cell, 11 runs (43 atoms, 4×4×4 k-mesh, spin-polarised): from 6.7 min (4 steps) to 17 min (6 steps) on 16 vCPUs (Intel Xeon), summing to 2.0 h.", "r²SCAN+U+rVV10 single point with band energies, 3 runs (43 atoms, 4×4×4 k-mesh, bands at 70 k-points, spin-polarised): 3.2 to 4.5 min each on 16 vCPUs (Intel Xeon), summing to 11 min.", "Together these used 35 vCPU-hours."]}}